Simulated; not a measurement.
{"formula": "Mg3Zn3Ga8", "space_group": "Immm", "property": "relaxed structure and formation energy", "method": {"name": "r²SCAN", "program": "dft", "known_error": "On alloys and other crystals with few anions or none in our tests, it missed measured formation enthalpies by 0.05 eV per atom and volumes by 1.5% on average. Its competing phases and elements may have used any of our builds. Put on one zero, their energies agreed within 0.13 meV per atom in nine of ten, but about one magnetic run in fifty ended in another state."}, "notes": ["A learned potential took the relaxation's first steps, and DFT finished it. No distortion of lower symmetry was looked for, except any that an order of spins or orbitals brings, so the crystal may be unstable against one.", "The hull is built from a list of measured and predicted phases of these elements, in the same method. Most of those were relaxed by a learned potential and then loosely by DFT, which in a few left the potential's cell as it was.", "The states at the Fermi level are averaged over about 0.1 eV.", "A label such as Mg1 counts that element's sites, in the structure's order.", "The formation energy is relative to hcp Mg, hcp Zn and α-Ga.", "Our list of phases has no other structure of this formula, so none was compared."], "values": {"formation_energy_eV_per_atom": -0.056, "energy_above_hull_meV_per_atom": 50, "cohesive_energy_eV_per_atom": 2.36, "band_gap_eV": 0.0, "states_at_fermi_level_per_eV_per_atom": 0.31, "unenhanced_sommerfeld_coefficient_mJ_per_K2_per_mol_of_atoms": 0.72, "density_g_per_cm3": 5.61, "volume_Å3_per_atom": 17.48, "magnetic_order": "none", "dimensions_of_bonding": 3, "is_polar": false, "nearest_neighbours_Å": {"Ga–Ga": 2.53, "Zn–Ga": 2.66, "Zn–Zn": 2.67, "Mg–Ga": 2.98, "Mg–Zn": 2.98}, "neighbours": {"Mg1": "12 Ga (8 at 3.00 and 4 at 3.38 Å) and 2 Mg at 3.59 Å", "Mg2": "4 Zn (2 at 2.98 and 2 at 3.18 Å), 10 Ga (4 at 2.98, 4 at 3.01 and 2 at 3.44 Å) and 1 Mg at 3.59 Å", "Zn1": "4 Zn at 2.67 Å, 4 Ga at 2.70 Å and 4 Mg at 3.18 Å [cuboctahedron]", "Zn2": "6 Ga (2 at 2.66 and 4 at 2.71 Å), 2 Zn at 2.67 Å and 2 Mg at 2.98 Å", "Ga1": "3 Ga at 2.62 Å, 3 Zn (1 at 2.70 and 2 at 2.71 Å) and 4 Mg (2 at 2.98, 1 at 3.38 and 1 at 3.44 Å) [2 more Ga at 3.37 Å]", "Ga2": "4 Ga (1 at 2.53 and 3 at 2.62 Å), 1 Zn at 2.66 Å and 4 Mg (2 at 3.00 and 2 at 3.01 Å)"}, "lowest_mixture_of_other_formulas": [{"formula": "Mg2Ga5", "space_group": "I4/mmm", "share_of_atoms": 0.614, "formation_energy_eV_per_atom": -0.137, "structure_is_from": "the Materials Project"}, {"formula": "Mg2Zn11", "space_group": "Pm-3", "share_of_atoms": 0.253, "formation_energy_eV_per_atom": -0.084, "structure_is_from": "the Materials Project"}, {"formula": "Ga", "share_of_atoms": 0.133}], "energy_above_that_mixture_meV_per_atom": 50}, "structure": {"cell": {"a": 4.098, "b": 9.907, "c": 12.054}, "sites": [["Mg", "2a", 0, 0, 0], ["Mg", "4i", 0, 0, 0.2982], ["Zn", "2d", 0.5, 0, 0.5], ["Zn", "4h", 0, 0.1736, 0.5], ["Ga", "8l", 0, 0.2926, 0.1448], ["Ga", "8l", 0, 0.3725, 0.3521]], "relaxed_in": "r²SCAN", "before_relaxation": {"source": "a calculated one from the Alexandria database", "space_group": "Immm", "cell": {"a": 4.267, "b": 10.17, "c": 11.792}, "sites": [["Mg", "2a", 0, 0, 0], ["Mg", "4i", 0, 0, 0.2886], ["Zn", "2d", 0.5, 0, 0.5], ["Zn", "4h", 0, 0.1596, 0.5], ["Ga", "8l", 0, 0.2876, 0.1449], ["Ga", "8l", 0, 0.3707, 0.3602]]}}, "notes_on_the_results": {"notes": ["The relaxed crystal is itself among the listed phases, one from Alexandria.", "No moments survive from a start with parallel spins."]}, "run_times": {"relaxation_and_ground_state": ["The learned potential PET-MAD, first guess at the structure, which DFT may not use (14 atoms): 15 s on 4 vCPUs (AMD EPYC).", "r²SCAN single point, 3 runs (14 atoms): from 14 s (135 k-points, light settings) to 24 s (135 k-points, spin-polarised, light settings) on 4 vCPUs (AMD EPYC), summing to 55 s.", "r²SCAN single point (14 atoms, 375 k-points): 12 s on 16 vCPUs (AMD EPYC).", "r²SCAN relaxation (14 atoms, 160 k-points, 7 steps): 18 s on 16 vCPUs (AMD EPYC).", "r²SCAN single point with band energies (14 atoms, 192 k-points, bands at 166 k-points): 17 s on 16 vCPUs (AMD EPYC).", "Together these used 17 vCPU-minutes."]}}